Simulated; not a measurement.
{"formula": "TaCoRhGa", "space_group": "F-43m", "property": "relaxed structure and formation energy", "method": {"name": "r²SCAN", "program": "dft", "known_error": "On magnetic metals in our tests, it missed measured formation enthalpies by 0.08 eV per atom and volumes by 2% on average. Its competing phases and elements may have used any of our builds. Put on one zero, their energies agreed within 0.13 meV per atom in nine of ten, but about one magnetic run in fifty ended in another state."}, "notes": ["A learned potential took the relaxation's first steps, and DFT finished it. No distortion of lower symmetry was looked for, except any that an order of spins or orbitals brings, so the crystal may be unstable against one.", "The values with spin–orbit coupling rest on a further run, with no atom moved and the spins started along c. All the others leave it out.", "The hull is built from a list of measured and predicted phases of these elements, in the same method. Most of those were relaxed by a learned potential and then loosely by DFT, which in a few left the potential's cell as it was.", "In our tests the cohesive energies of 22 transition metals missed by 0.4 eV per atom on average, and a compound carries its elements' errors in proportion.", "The states at the Fermi level are averaged over about 0.1 eV.", "Our list of phases has no other structure of this formula, so none was compared.", "r²SCAN puts the magnetic metals Cr, Fe and Co too low in energy beside many of their compounds, so one that has been made can seem unstable, most of all where that element is among its competing phases. In our tests, the formation energies of CoSb, Co₂P, Zr₂Co, HfCo₂, FeGe, FeSi and Cr₃Si lay about 0.1 to 0.2 eV per atom above measured ones, but those of Pt's alloys with Cr or Fe (CrPt₃, FePt, FePt₃ and Fe₃Pt) lay about as far below.", "r²SCAN can give a metal moments that are too large, or that the real one lacks, and can choose the wrong order."], "caution": "Some of these results are doubtful; see the notes after them.", "values": {"formation_energy_eV_per_atom": -0.505, "energy_above_hull_meV_per_atom": 38, "cohesive_energy_eV_per_atom": 5.75, "band_gap_eV": 0.0, "states_at_fermi_level_per_eV_per_atom": 0.14, "unenhanced_sommerfeld_coefficient_mJ_per_K2_per_mol_of_atoms": 0.34, "density_g_per_cm3": 12.14, "volume_Å3_per_atom": 14.11, "magnetic_order": "ferromagnetic", "kind_of_order_is_decided_in_this_method": true, "net_moment_μB_per_formula_unit": 2.0, "formation_energy_with_spin_orbit_eV_per_atom": -0.505, "band_gap_with_spin_orbit_eV": 0.0, "states_at_fermi_level_with_spin_orbit_per_eV_per_atom": 0.15, "dimensions_of_bonding": 3, "is_polar": false, "nearest_neighbours_Å": {"Co–Ga": 2.64, "Ta–Co": 2.64, "Ta–Rh": 2.64}, "neighbours": {"Ta": "4 Co at 2.64 Å, 4 Rh at 2.64 Å and 6 Ga at 3.04 Å", "Co": "4 Ta at 2.64 Å, 4 Ga at 2.64 Å and 6 Rh at 3.04 Å", "Rh": "4 Ta at 2.64 Å, 4 Ga at 2.64 Å and 6 Co at 3.04 Å", "Ga": "4 Co at 2.64 Å, 4 Rh at 2.64 Å and 6 Ta at 3.04 Å"}, "lowest_mixture_of_other_formulas": [{"formula": "Co2TaGa", "space_group": "Fm-3m", "share_of_atoms": 0.5, "formation_energy_eV_per_atom": -0.37, "structure_is_from": "the Materials Project"}, {"formula": "Rh2TaGa", "space_group": "I4/mmm", "share_of_atoms": 0.5, "formation_energy_eV_per_atom": -0.717, "structure_is_from": "OQMD"}], "energy_above_that_mixture_meV_per_atom": 38}, "structure": {"cell": {"a": 6.089}, "sites": [["Ta", "4a", 0, 0, 0], ["Co", "4c", 0.25, 0.25, 0.25], ["Rh", "4d", 0.75, 0.75, 0.75], ["Ga", "4b", 0.5, 0.5, 0.5]], "relaxed_in": "r²SCAN", "before_relaxation": {"source": "a calculated one from the Open Quantum Materials Database", "space_group": "F-43m", "cell": {"a": 6.108}, "sites": [["Ta", "4a", 0, 0, 0], ["Co", "4c", 0.25, 0.25, 0.25], ["Rh", "4d", 0.75, 0.75, 0.75], ["Ga", "4b", 0.5, 0.5, 0.5]]}}, "notes_on_the_results": {"notes": ["The formation energy is relative to bcc Ta, ferromagnetic fcc Co (lower in r²SCAN than its usual form), fcc Rh and α-Ga.", "The gap depends on the magnetic order: on the k-points of the final runs in r²SCAN, an order with opposed spins at +16.5 meV per Co has a gap of about 0.3 eV, where the given order has none.", "It has no gap, as the valence and conduction bands overlap, by at least 0.32 eV.", "With spin–orbit coupling it has no gap, as the valence and conduction bands, of both spins together, overlap by at least 0.34 eV. Without it there is none, as they overlap by at least 0.32 eV. The two overlaps come from different k-points, so a change in them needn't all be the coupling's."]}, "run_times": {"relaxation_and_ground_state": ["The learned potential PET-OMat, first guess at the structure, which DFT may not use (4 atoms): 11 s on 4 vCPUs (AMD EPYC).", "r²SCAN single point, 8 runs: from 7 s (4 atoms, 8×8×8 k-mesh, light settings) to 44 s (16 atoms, 128 k-points, spin-polarised, light settings) on 4 vCPUs (Intel Xeon), summing to 2.6 min.", "r²SCAN single point, 2 runs (spin-polarised): 19 s (8 atoms, 2,048 k-points) and 39 s (16 atoms, 1,024 k-points) on 16 vCPUs (Intel Xeon).", "r²SCAN relaxation (4 atoms, 9×9×9 k-mesh, spin-polarised, 5 steps): 15 s on 4 vCPUs (Intel Xeon).", "r²SCAN relaxation, 3 runs (spin-polarised): from 11 s (4 atoms, 16×16×16 k-mesh, 3 steps) to 14 s (16 atoms, 100 k-points, 4 steps) on 16 vCPUs, summing to 39 s.", "r²SCAN single point with band energies, 4 runs (4 atoms, 16×16×16 k-mesh, spin-polarised): from 22 s (bands at 11 k-points) to 35 s (bands at 10 k-points) on 4 vCPUs (Intel Xeon), summing to 2.0 min.", "r²SCAN single point with band energies (4 atoms, 16×16×16 k-mesh, bands at 415 k-points, spin-polarised): 12 s on 16 vCPUs (Intel Xeon).", "r²SCAN single point with density of states (4 atoms, 14×14×14 k-mesh, spin-polarised): 41 s on 4 vCPUs (Intel Xeon).", "r²SCAN+SOC single point with density of states (4 atoms, 14×14×14 k-mesh): 44 s on 16 vCPUs (Intel Xeon).", "r²SCAN+SOC single point with band energies (4 atoms, 14×14×14 k-mesh, bands at 16 k-points): 2.6 min on 4 vCPUs (Intel Xeon).", "Together these used 74 vCPU-minutes."]}}